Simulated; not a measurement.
{"formula": "SrAgGaSn2", "space_group": "I-4m2", "property": "electric field gradients and quadrupole couplings", "method": {"name": "r²SCAN", "program": "dft", "known_error": "In our tests on 74 crystals, 83 quadrupole couplings of various elements lay typically 10% from the measured ones, and within 25% four times in five, though small ones can be far off."}, "notes": ["The gradients are for atoms at rest. Vzz is the tensor's principal value of largest size. A coupling is the size of eQVzz/h, for the isotope's tabulated quadrupole moment Q (Stone, IAEA, INDC(NDS)-0833, 2021).", "Spin–orbit coupling is left out, which can move the gradients at and beside Sn. In our tests it moved some heavy elements' by next to nothing, and Bi's in Bi₂Se₃ by over half.", "The remaining notes are on the crystal's structure and ground state.", "r²SCAN puts grey tin, the reference for Sn, about 0.1 eV per atom too far below white tin, the metal (against the real difference in Mehl et al., arXiv:2010.07168). So a metal's formation energy can be about 0.1 eV too high for each Sn atom, as our fit to measured intermetallics also finds, with a wide scatter. That changes its energy above the hull only where elemental Sn is a competing phase."], "caution": "Some of these results are doubtful; see the notes after them.", "structure": {"cell": {"a": 4.796, "c": 11.382}, "sites": [["Sr", "2a", 0, 0, 0], ["Ag", "2c", 0, 0.5, 0.25], ["Ga", "2d", 0, 0.5, 0.75], ["Sn", "4e", 0, 0, 0.3762]], "relaxed_in": "r²SCAN", "starting_structure": "a calculated one from the Alexandria database"}, "values": {"sites": {"Sr": {"Vzz_1e21_V_per_m2": 1.16, "asymmetry": 0.0, "isotope": "87Sr", "quadrupole_coupling_size_MHz": 8.56, "highest_NQR_line_MHz": 1.43}, "Ag": {"Vzz_1e21_V_per_m2": -3.87, "asymmetry": 0.0}, "Ga": {"Vzz_1e21_V_per_m2": -5.71, "asymmetry": 0.0, "Vzz_axis": "along c", "isotope": "69Ga", "quadrupole_coupling_size_MHz": 23.6, "highest_NQR_line_MHz": 11.8}, "Sn": {"Vzz_1e21_V_per_m2": -11.7, "asymmetry": 0.08}}}, "ground_state": {"method": "r²SCAN", "program": "dft", "energy_above_hull_meV_per_atom": 62, "magnetic_order": "none"}, "notes_on_the_results": {"notes": ["By Löwdin's projections, Ga's p orbital along the axis of Vzz holds 0.78 electrons, and the two across it 0.67 each on average. These counts move charge from anions to cations, so they compare only between sites with like neighbours, and to about 0.03 electron. In our tests an imbalance of under 0.2 electron followed the gradient poorly.", "At Sr, Ag and Sn, a coarser mesh of k-points may change the gradient by up to a quarter, or by 0.04 × 10²¹ V/m² where it is small."]}, "run_times": {"this_property": ["r²SCAN single point with electric field gradients, 2 runs (5 atoms): 24 s (1,600 k-points) and 43 s (3,200 k-points) on 4 vCPUs (AMD EPYC).", "r²SCAN single point (5 atoms, 864 k-points): 25 s on 4 vCPUs (AMD EPYC).", "Together these used 6.1 vCPU-minutes."]}}